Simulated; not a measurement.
{"formula": "La3Al11", "space_group": "Immm", "property": "plasma frequency and Fermi velocity", "method": {"name": "r²SCAN", "program": "The DFT code and BoltzTraP2 26.3.1", "known_error": "In our tests on 28 metals, its plasma frequencies missed the measured ones by 13% in the median and were mostly too high, most of all in the magnets Fe and FeSn, at 1.7 and 2.6 times the measured."}, "notes": ["BoltzTraP2 interpolated the bands from 2236 irreducible k-points. The sums over the Fermi surface are at 300 K, without spin–orbit coupling. The plasma frequency is Drude's, unscreened. All electrons are taken to have one mean free path λ, which isn't calculated. Correlations that make electrons heavier are left out."], "values": {"plasma_frequency_eV": 3.45, "rms_fermi_velocity_1e5_m_per_s": 5.94, "resistivity_times_mean_free_path_1e-16_ohm_m2": 26.6, "lowest_plasma_frequency_eV": 3.27, "highest_plasma_frequency_eV": 3.67, "resistivity_times_mean_free_path_along_best_axis_1e-16_ohm_m2": 25.6, "resistivity_times_mean_free_path_along_worst_axis_1e-16_ohm_m2": 28.1}, "structure": {"cell": {"a": 4.435, "b": 10.065, "c": 13.167}, "sites": [["La", "2a", 0, 0, 0], ["La", "4i", 0, 0, 0.3166], ["Al", "2d", 0.5, 0, 0.5], ["Al", "4h", 0, 0.2164, 0.5], ["Al", "8l", 0, 0.2742, 0.1358], ["Al", "8l", 0, 0.3663, 0.3338]], "relaxed_in": "r²SCAN", "starting_structure": "a calculated one from the Materials Project"}, "ground_state": {"method": "r²SCAN", "program": "dft", "energy_above_hull_meV_per_atom": 0, "magnetic_order": "none"}, "notes_on_the_results": {"notes": ["The plasma frequency is 3.67 eV along c, 3.40 along b and 3.27 along a, with a root mean square of 3.45.", "The resistivity times λ is 25.6 × 10⁻¹⁶ Ω m² along c, 26.2 along b and 28.1 along a, with a harmonic mean of 26.6."]}, "run_times": {"this_property": ["r²SCAN single point with band energies, 10 runs (14 atoms, 160 k-points): from 4 s (bands at 54 k-points) to 47 s (bands at 1,118 k-points) on 16 vCPUs, summing to 3.7 min.", "BoltzTraP2, band interpolation and Boltzmann transport, 5 runs (14 atoms): from 4 s (7 bands, 54 irreducible k-points) to 25 s (8 bands, 2,236 irreducible k-points) on 4 vCPUs (Intel Xeon), summing to 48 s.", "Together these used 63 vCPU-minutes."]}}